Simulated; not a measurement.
{"formula": "Ti2Rh6H", "space_group": "Fm-3m", "property": "orbital make-up of the electronic states", "method": {"name": "r²SCAN, with Löwdin's projections of the states", "program": "our DFT code", "known_error": "In our tests on 61 crystals, our DFT code and VASP agreed within 0.05 eV on a centre and 1 point on a share nine times in ten, but another choice of orbitals often changes a share by 10 to 60% of itself, and typically moves a centre by 0.1 eV, or by 0.3 for an early metal's d and 0.7 for a metal's p."}, "notes": ["Our DFT code projects the states on free atoms' orbitals, made orthogonal by Löwdin's method, and our own script averages over energy, so counts and shares are approximate.", "A shell's centre is the mean energy of the middle 80% of its filled states, over all its element's atoms, and its marks are the means around their 10% and 90% points. Its count includes its share of the bonds, so a formally empty shell has one too.", "Energies are from the Fermi level, and states are counted down to −12 eV, or −17 for Ti 3d. A shell may have gaps between its marks, so its centre is a mean and needn't be a level. Weight in a distant band can pull a mark far out, and the centre too.", "Densities of states are of both spins, and are converged to about 5%, except beside narrow peaks and in dips. Those at the Fermi level are averaged over about 0.1 eV, so beside a steep edge they take in its tail.", "The rest of the states lies in shells that aren't named, such as most elements' outer s, or in no orbital, as between the atoms. Most metals' empty p shells aren't projected on, so their neighbours' counts and shares take in part of that weight."], "structure": {"cell": {"a": 7.691}, "sites": [["Ti", "8c", 0.25, 0.25, 0.25], ["Rh", "24e", 0.2525, 0, 0], ["H", "4a", 0, 0, 0]], "relaxed_in": "r²SCAN", "starting_structure": "a calculated one, made by putting other elements into a structure from the Materials Project or the Crystallography Open Database and relaxing it with the learned potential PET-OMat"}, "values": {"filled_shells": {"Ti 3d": {"electrons_per_atom": 2.7, "centre_eV": -2.38, "lower_mark_eV": -4.8, "upper_mark_eV": -0.4}, "Rh 4d": {"electrons_per_atom": 8.2, "centre_eV": -2.89, "lower_mark_eV": -4.9, "upper_mark_eV": -0.9}, "H 1s": {"electrons_per_atom": 1.1, "centre_eV": -8.06, "lower_mark_eV": -9.1, "upper_mark_eV": -2.5}}, "states_at_the_fermi_level_per_eV_per_atom": 0.5, "mean_states_per_eV_per_atom_in_ranges_from_the_fermi_level": {"−1.5 to 0 eV": 1.06, "−0.3 to 0 eV": 0.7, "0 to 0.3 eV": 0.46, "0 to 1.5 eV": 0.47}, "shares_at_the_fermi_level_percent": {"Rh 4d": 65, "Ti 3d": 19, "the rest": 16}, "states_at_the_fermi_level_per_eV_per_atom_of_its_element": {"Ti 3d": 0.42, "Rh 4d": 0.49, "H 1s": 0.016}}, "ground_state": {"method": "r²SCAN", "program": "our DFT code", "energy_above_hull_meV_per_atom": 0, "magnetic_order": "none"}, "notes_on_the_results": {"notes": ["Within 1.5 eV of the Fermi level the density of states, per eV and atom and averaged over about 0.1 eV, is highest (1.71) at −1.25 eV. Within 1.5 eV of the Fermi level it is lowest (0.18) at +1.20 eV."]}, "run_times": {"this_property": ["Our DFT code, r²SCAN single point with density of states (9 atoms, 8×8×8 k-mesh, 15×15×15 k-mesh for the density of states): 36 s on 4 vCPUs (Intel Xeon)."]}}